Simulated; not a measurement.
{"formula": "WO2", "space_group": "P2_1/c", "property": "surface energy and band edges", "of": {"face": "(1 0 0)", "termination": "O, with W at 0.63 Å beneath it as cut"}, "method": {"name": "r²SCAN+U (U = 3 eV on W) on a slab", "program": "dft", "known_error": "Magnets with a gap are untested, and on ten faces of other crystals ionisation energies were on average 0.8 eV too low in r²SCAN and 0.4 eV off in HSE06, and up to 1.7 and 1.1 too low. No slab in those tests had a U."}, "notes": ["The slab was started in the crystal's magnetic order, and no other was tried at the face.", "The moments are sizes, for each element's outermost atoms, however deep those lie. Each is within a sphere whose radius is about 0.4 of its atom's shortest bond, so a change in that bond at the face changes the value by that alone.", "The cut breaks 14.4 W–O (2.01 Å) and 7.2 W–W (2.63 Å) bonds per nm², for the two new faces together.", "The slab is bare and stoichiometric. A learned potential (PET-OMat) chose its cut and starting positions, from which r²SCAN+U relaxed it, with its middle held. A reconstruction may have been missed.", "The values leave out spin–orbit coupling.", "The remaining notes are on the crystal's structure and ground state.", "A real form can lie above another if it is made at high pressure or temperature. DFT can also misrank two forms, as r²SCAN puts rutile above anatase, and hcp Co above bcc.", "The gap in r²SCAN+U may be too narrow, but a U on Mo or W can also open a gap in a crystal that is really a metal.", "The magnetic orders were compared without spin–orbit coupling, which is strong on W, and can change which is lowest.", "r²SCAN+U can choose the wrong magnetic order, or give one to a crystal that really has none.", "A U can give moments to a compound with one d electron that really has none, as it does the metal SrVO₃, and VO₂, whose ions really pair."], "caution": "Some of these results are doubtful; see the notes after them.", "structure": {"cell": {"a": 5.747, "b": 4.896, "c": 5.686, "beta": 121.09}, "sites": [["W", "4e", 0.2359, 0.0082, 0.0148], ["O", "4e", 0.1076, 0.7168, 0.7311], ["O", "4e", 0.3938, 0.1987, 0.8015]], "relaxed_in": "r²SCAN+U (U = 3 eV on W)", "starting_structure": "a calculated one from the Open Quantum Materials Database", "slab": {"atoms": 72, "thickness_A": 29.5, "surface_cell": {"a": 4.9, "b": 5.69, "gamma": 90.0}}}, "values": {"surface_energy_J_per_m2": 1.56, "ionisation_energy_eV": 4.66, "electron_affinity_eV": 3.86, "gap_at_face_eV": 0.8, "tensile_surface_stress_averaged_over_directions_N_per_m": 5.4, "outer_atoms_move_out_from_slab_middle_A": {"O": 0.19}, "moment_within_spheres_of_topmost_atoms_μB": {"W": 0.79}, "their_moment_within_spheres_in_the_crystal_μB": {"W": 0.7}}, "ground_state": {"method": "r²SCAN+U", "program": "dft", "energy_above_hull_meV_per_atom": 10, "magnetic_order": "antiferromagnetic", "kind_of_order_is_decided_in_this_method": false}, "notes_on_the_results": {"notes": ["A calculation of the band edges in HSE06 failed, since the slab lost much of its gap in one of its runs.", "In the slab's middle, the orbitals that have a U started from the crystal's own filling. Near its faces they went on from a thinner slab's, which had started from that too. The free atoms were slightly shaken. Some or all of the outer W ions ended in another filling than the crystal's. The outer ions' other fillings weren't searched, and one may lie lower.", "The remaining notes are on the crystal's structure and ground state.", "The crystal lies 10 meV per atom above another structure of this formula, one from the Materials Project in space group P4_2/mnm.", "One compound that might be among its lowest competing phases, W₈O₂₁ (from the Materials Project, space group Pbam, with 116 atoms in its primitive cell), went uncalculated, so the energy above the hull may be too low.", "The lowest calculated mixture of competing phases rests on the fitted energy of W, with which that metal's compounds are usually off by 0.1 eV for each of its atoms, and seldom by over 0.3. Alloys and other metal-rich compounds of W are left out in r²SCAN+U, and one of them might lower the mixture.", "The magnetic order is undecided, since a last start reached a state below the one that is given, and no other orders were tried there.", "Relaxed from the opposed order's symmetrised structure, with the net moment held at 8 μB in the primitive cell, the crystal reaches a state with parallel spins that lies 29 meV per W below the state that is given.", "A U works against bonds between atoms of Mo or W, and favours moments in their place: in our tests with r²SCAN, it removed the pairs of MoO₂'s measured structure, and took the real La₂Mo₂O₇ from 9 to 67 meV per atom above the hull. This crystal has such bonds, so its energy above the hull is probably too high. Here such atoms have moments and lie near enough to bond, so those moments, the structure and any gap may be false."]}, "run_times": {"this_property": ["The learned potential PET-OMat, first guess at the structure, which DFT may not use (24 atoms): 9 s on 4 vCPUs (Intel Xeon).", "The learned potential PET-OMat, screening and relaxations of candidate slabs, 4 runs: from 80 s (at most 96 atoms, 1 face) to 5.7 min (at most 200 atoms, 3 faces) on 16 vCPUs, summing to 14 min.", "r²SCAN+U relaxation in a fixed cell, 9 runs (spin-polarised): from 1.8 min (24 atoms, 120 k-points, 6 steps) to 30 min (144 atoms, 9 k-points, cell with vacuum, 9 steps) on 16 vCPUs (Intel Xeon), summing to 98 min.", "r²SCAN+U single point, 12 runs (spin-polarised): from 15 s (24 atoms, 120 k-points) to 11 min (144 atoms, 12 k-points, cell with vacuum) on 16 vCPUs, summing to 35 min.", "r²SCAN+U single point with band energies, 4 runs (spin-polarised): from 7 s (24 atoms, 80 k-points, bands at 1 k-point) to 18 min (144 atoms, 12 k-points, bands at 17 k-points, cell with vacuum) on 16 vCPUs, summing to 36 min.", "r²SCAN+U single point with band energies (24 atoms, 32 k-points, bands at 1 k-point, spin-polarised): 26 s on 4 vCPUs (Intel Xeon).", "HSE06 single point with band energies, 2 runs (24 atoms, 32 k-points, bands at 4 k-points, spin-polarised): 2.0 to 2.1 min each on 16 vCPUs (Intel Xeon).", "PBEsol+U single point, 2 runs (24 atoms, 12 k-points, spin-polarised): 8 to 9 s each on 4 vCPUs (AMD EPYC).", "PBEsol+U search for the lowest filling of the orbitals (24 atoms, 12 k-points, spin-polarised, light settings): 60 s on 4 vCPUs (AMD EPYC).", "HSE06 single point, with its SCF unconverged, 4 runs (6 k-points, spin-polarised, cell with vacuum): from 19 min (72 atoms) to 3.2 h (96 atoms) on 32 vCPUs (Intel Xeon), summing to 5.7 h.", "HSE06 single point (48 atoms, 12 k-points, spin-polarised, cell with vacuum): 6.2 h on 16 vCPUs (Intel Xeon).", "Together these used 332 vCPU-hours.", "These runs were for 3 cuts of its faces together."]}}